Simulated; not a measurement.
{"series": "A molecule breaks one of a surface atom's bonds (the proton's relay: none; the surface: Si(110), with one F on each top Si atom; the site: 1; the bond: to *SiF (a chain bond); the atom's end groups: F₂; the atom's bonds to the solid: 2; the earlier steps: 1 × F₂)", "what_changes": "the etchant", "about": "These values are gathered from the members' own records, and the series may have further members that aren't given here. A pair of members is compared in the methods that have both. The methods disagree on it if two put it in opposite orders, each by more than any stated margin, and it's otherwise too close to tell if one is within that margin. Signs are counted likewise. A percentage is null where the mean size is within the margin. Agreement between methods doesn't show that they're right.", "quantities": [{"quantity": "the barrier from the lowest earlier minimum on the surface to the saddle, in eV", "methods_and_checks": ["Plane-wave PAW DFT on slabs in VASP 6.6.1, with no zero-point terms. A learned potential proposed the structures, r²SCAN+rVV10 converged them, and any other method is a single point on those. Where 17 saddles from the same search were set against experiments, mostly for small molecules on silicon and metals, r²SCAN+rVV10's energy from the gas was off by 0.38 eV on average (70% of their mean size), and too low in 16. Against seven measured activation energies of eliminations from silanes, halodisilanes and germanes in the gas, r²SCAN+rVV10 with zero-point terms was off by 0.18 eV on average (8%), and missed our mark on the changes between like reactions (0.28 eV off, or about 100% of their mean size). On those molecules ωB97M-V (7%) and CCSD(T) (5%) met our marks. The highest step of one atom's removal didn't predict the measured activation energies of eight whole etches of Si and SiO₂, and missed our mark. Three of those, all by halogens or their atoms, had a stage for which no path to a stable product was found, and the other five were off by 0.8 eV on average (about 80%). These checks, and any counts of repeated searches, are from calculations in our DFT code, another code. The quickest 26 of 28 steps that were searched afresh in both codes had the same sort of outcome, though in one a search found only a part of the path. Their r²SCAN+rVV10 barriers and other energies differed by a mean 0.018 eV (under 2%), and by at most 0.05 eV but for two reaction energies (0.13 and 0.28 eV), whose searches probably found different products. The other 2 weren't compared. RPBE has no dispersion term, so can put a state that dispersion binds, as it does a large adsorbed molecule, far too high. The methods' agreement is therefore also counted without it. A value “on a cluster” is a hybrid's on the slab, corrected to the named method on a cluster that is cut from it, and so isn't independent of that hybrid's."], "members": [{"member": "F₂", "note": "Its own record lists a doubt. A search for the etchant's first reaction there has a record of its own. Earlier steps pressed their atoms into a tight place, and the value includes the relief of any strain there. In its product one of the etchant's halogens bridges two atoms. Its path was found by leading the etchant in along one line, and a free one may react elsewhere first. Its molecule's second half binds only later, and may well land elsewhere.", "r²SCAN+rVV10": 0.05, "HSE06-D3(BJ)": 0.2, "rev-vdW-DF2": 0.01, "RPBE": 0.1, "ωB97M-V on a cluster": 0.23}, {"member": "HCl", "note": "Earlier steps pressed their atoms into a tight place, and the value includes the relief of any strain there.", "r²SCAN+rVV10": 1.62, "HSE06-D3(BJ)": 1.75, "rev-vdW-DF2": 1.56, "RPBE": 1.76, "ωB97M-V on a cluster": 1.93}, {"member": "HF", "note": "Earlier steps pressed their atoms into a tight place, and the value includes the relief of any strain there.", "r²SCAN+rVV10": 1.51, "CCSD(T) on a cluster": 1.86, "HSE06-D3(BJ)": 1.67, "rev-vdW-DF2": 1.46, "RPBE": 1.63, "ωB97M-V on a cluster": 1.74}, {"member": "H₂O", "note": "Earlier steps pressed their atoms into a tight place, and the value includes the relief of any strain there.", "r²SCAN+rVV10": 1.57, "CCSD(T) on a cluster": 1.82, "HSE06-D3(BJ)": 1.67, "rev-vdW-DF2": 1.54, "RPBE": 1.87, "ωB97M-V on a cluster": 1.77}], "agreement": {"margin": 0.03, "all methods but RPBE and ωB97M-V on a cluster and CCSD(T) on a cluster": {"on_each_member's_sign": {"agree": 3, "disagree": 0, "too_close_to_tell": 1}, "on_each_pair's_order": {"agree": 4, "disagree": 0, "too_close_to_tell": 2}}, "all methods": {"on_each_member's_sign": {"agree": 3, "disagree": 0, "too_close_to_tell": 1}, "on_each_pair's_order": {"agree": 4, "disagree": 2}}, "HSE06-D3(BJ) against r²SCAN+rVV10": {"on_each_member's_sign": {"agree": 4, "disagree": 0}, "on_each_pair's_order": {"agree": 5, "disagree": 0, "too_close_to_tell": 1}, "mean_difference": 0.135, "mean_absolute_difference_as_percent_of_the_mean_size": 11.4, "mean_absolute_difference_in_changes_between_members_as_percent_of_their_mean_size": 4.2}, "rev-vdW-DF2 against r²SCAN+rVV10": {"on_each_member's_sign": {"agree": 3, "disagree": 0, "too_close_to_tell": 1}, "on_each_pair's_order": {"agree": 5, "disagree": 0, "too_close_to_tell": 1}, "mean_difference": -0.045, "mean_absolute_difference_as_percent_of_the_mean_size": 3.8, "mean_absolute_difference_in_changes_between_members_as_percent_of_their_mean_size": 2.1}, "RPBE against r²SCAN+rVV10": {"on_each_member's_sign": {"agree": 4, "disagree": 0}, "on_each_pair's_order": {"agree": 5, "disagree": 1}, "mean_difference": 0.152, "mean_absolute_difference_as_percent_of_the_mean_size": 12.8, "mean_absolute_difference_in_changes_between_members_as_percent_of_their_mean_size": 16.1}, "ωB97M-V on a cluster against r²SCAN+rVV10": {"on_each_member's_sign": {"agree": 4, "disagree": 0}, "on_each_pair's_order": {"agree": 5, "disagree": 0, "too_close_to_tell": 1}, "mean_difference": 0.23, "mean_absolute_difference_as_percent_of_the_mean_size": 19.4, "mean_absolute_difference_in_changes_between_members_as_percent_of_their_mean_size": 8.8}, "CCSD(T) on a cluster against r²SCAN+rVV10": {"on_each_member's_sign": {"agree": 2, "disagree": 0}, "on_each_pair's_order": {"agree": 0, "disagree": 1}, "mean_difference": 0.3, "mean_absolute_difference_as_percent_of_the_mean_size": 19.5, "mean_absolute_difference_in_changes_between_members_as_percent_of_their_mean_size": 166.7}}}, {"quantity": "the largest rise on the whole way from the reactants to the products, any desorption included, in eV", "methods_and_checks": ["Plane-wave PAW DFT on slabs in VASP 6.6.1, with no zero-point terms. A learned potential proposed the structures, r²SCAN+rVV10 converged them, and any other method is a single point on those. Where 17 saddles from the same search were set against experiments, mostly for small molecules on silicon and metals, r²SCAN+rVV10's energy from the gas was off by 0.38 eV on average (70% of their mean size), and too low in 16. Against seven measured activation energies of eliminations from silanes, halodisilanes and germanes in the gas, r²SCAN+rVV10 with zero-point terms was off by 0.18 eV on average (8%), and missed our mark on the changes between like reactions (0.28 eV off, or about 100% of their mean size). On those molecules ωB97M-V (7%) and CCSD(T) (5%) met our marks. The highest step of one atom's removal didn't predict the measured activation energies of eight whole etches of Si and SiO₂, and missed our mark. Three of those, all by halogens or their atoms, had a stage for which no path to a stable product was found, and the other five were off by 0.8 eV on average (about 80%). These checks, and any counts of repeated searches, are from calculations in our DFT code, another code. The quickest 26 of 28 steps that were searched afresh in both codes had the same sort of outcome, though in one a search found only a part of the path. Their r²SCAN+rVV10 barriers and other energies differed by a mean 0.018 eV (under 2%), and by at most 0.05 eV but for two reaction energies (0.13 and 0.28 eV), whose searches probably found different products. The other 2 weren't compared. RPBE has no dispersion term, so can put a state that dispersion binds, as it does a large adsorbed molecule, far too high. The methods' agreement is therefore also counted without it. A value “on a cluster” is a hybrid's on the slab, corrected to the named method on a cluster that is cut from it, and so isn't independent of that hybrid's."], "members": [{"member": "F₂", "note": "Its own record lists a doubt. A search for the etchant's first reaction there has a record of its own. Earlier steps pressed their atoms into a tight place, and the value includes the relief of any strain there. In its product one of the etchant's halogens bridges two atoms. Its path was found by leading the etchant in along one line, and a free one may react elsewhere first. Its molecule's second half binds only later, and may well land elsewhere.", "r²SCAN+rVV10": 0.05, "HSE06-D3(BJ)": 0.2, "rev-vdW-DF2": 0.01, "RPBE": 0.18, "ωB97M-V on a cluster": 0.23}, {"member": "HCl", "note": "Earlier steps pressed their atoms into a tight place, and the value includes the relief of any strain there.", "r²SCAN+rVV10": 1.62, "HSE06-D3(BJ)": 1.75, "rev-vdW-DF2": 1.56, "RPBE": 1.85, "ωB97M-V on a cluster": 1.93}, {"member": "HF", "note": "Earlier steps pressed their atoms into a tight place, and the value includes the relief of any strain there.", "r²SCAN+rVV10": 1.51, "CCSD(T) on a cluster": 1.86, "HSE06-D3(BJ)": 1.67, "rev-vdW-DF2": 1.46, "RPBE": 1.67, "ωB97M-V on a cluster": 1.74}, {"member": "H₂O", "note": "Earlier steps pressed their atoms into a tight place, and the value includes the relief of any strain there.", "r²SCAN+rVV10": 1.57, "CCSD(T) on a cluster": 1.82, "HSE06-D3(BJ)": 1.67, "rev-vdW-DF2": 1.54, "RPBE": 1.87, "ωB97M-V on a cluster": 1.77}], "agreement": {"margin": 0.03, "all methods but RPBE and ωB97M-V on a cluster and CCSD(T) on a cluster": {"on_each_member's_sign": {"agree": 3, "disagree": 0, "too_close_to_tell": 1}, "on_each_pair's_order": {"agree": 4, "disagree": 0, "too_close_to_tell": 2}}, "all methods": {"on_each_member's_sign": {"agree": 3, "disagree": 0, "too_close_to_tell": 1}, "on_each_pair's_order": {"agree": 4, "disagree": 1, "too_close_to_tell": 1}}, "HSE06-D3(BJ) against r²SCAN+rVV10": {"on_each_member's_sign": {"agree": 4, "disagree": 0}, "on_each_pair's_order": {"agree": 5, "disagree": 0, "too_close_to_tell": 1}, "mean_difference": 0.135, "mean_absolute_difference_as_percent_of_the_mean_size": 11.4, "mean_absolute_difference_in_changes_between_members_as_percent_of_their_mean_size": 4.2}, "rev-vdW-DF2 against r²SCAN+rVV10": {"on_each_member's_sign": {"agree": 3, "disagree": 0, "too_close_to_tell": 1}, "on_each_pair's_order": {"agree": 5, "disagree": 0, "too_close_to_tell": 1}, "mean_difference": -0.045, "mean_absolute_difference_as_percent_of_the_mean_size": 3.8, "mean_absolute_difference_in_changes_between_members_as_percent_of_their_mean_size": 2.1}, "RPBE against r²SCAN+rVV10": {"on_each_member's_sign": {"agree": 4, "disagree": 0}, "on_each_pair's_order": {"agree": 5, "disagree": 0, "too_close_to_tell": 1}, "mean_difference": 0.205, "mean_absolute_difference_as_percent_of_the_mean_size": 17.3, "mean_absolute_difference_in_changes_between_members_as_percent_of_their_mean_size": 12.2}, "ωB97M-V on a cluster against r²SCAN+rVV10": {"on_each_member's_sign": {"agree": 4, "disagree": 0}, "on_each_pair's_order": {"agree": 5, "disagree": 0, "too_close_to_tell": 1}, "mean_difference": 0.23, "mean_absolute_difference_as_percent_of_the_mean_size": 19.4, "mean_absolute_difference_in_changes_between_members_as_percent_of_their_mean_size": 8.8}, "CCSD(T) on a cluster against r²SCAN+rVV10": {"on_each_member's_sign": {"agree": 2, "disagree": 0}, "on_each_pair's_order": {"agree": 0, "disagree": 1}, "mean_difference": 0.3, "mean_absolute_difference_as_percent_of_the_mean_size": 19.5, "mean_absolute_difference_in_changes_between_members_as_percent_of_their_mean_size": 166.7}}}, {"quantity": "the saddle's energy from the gas, in eV", "methods_and_checks": ["Plane-wave PAW DFT on slabs in VASP 6.6.1, with no zero-point terms. A learned potential proposed the structures, r²SCAN+rVV10 converged them, and any other method is a single point on those. Where 17 saddles from the same search were set against experiments, mostly for small molecules on silicon and metals, r²SCAN+rVV10's energy from the gas was off by 0.38 eV on average (70% of their mean size), and too low in 16. Against seven measured activation energies of eliminations from silanes, halodisilanes and germanes in the gas, r²SCAN+rVV10 with zero-point terms was off by 0.18 eV on average (8%), and missed our mark on the changes between like reactions (0.28 eV off, or about 100% of their mean size). On those molecules ωB97M-V (7%) and CCSD(T) (5%) met our marks. The highest step of one atom's removal didn't predict the measured activation energies of eight whole etches of Si and SiO₂, and missed our mark. Three of those, all by halogens or their atoms, had a stage for which no path to a stable product was found, and the other five were off by 0.8 eV on average (about 80%). These checks, and any counts of repeated searches, are from calculations in our DFT code, another code. The quickest 26 of 28 steps that were searched afresh in both codes had the same sort of outcome, though in one a search found only a part of the path. Their r²SCAN+rVV10 barriers and other energies differed by a mean 0.018 eV (under 2%), and by at most 0.05 eV but for two reaction energies (0.13 and 0.28 eV), whose searches probably found different products. The other 2 weren't compared. RPBE has no dispersion term, so can put a state that dispersion binds, as it does a large adsorbed molecule, far too high. The methods' agreement is therefore also counted without it. A value “on a cluster” is a hybrid's on the slab, corrected to the named method on a cluster that is cut from it, and so isn't independent of that hybrid's."], "members": [{"member": "F₂", "note": "Its own record lists a doubt. A search for the etchant's first reaction there has a record of its own. Earlier steps pressed their atoms into a tight place, and the value includes the relief of any strain there. In its product one of the etchant's halogens bridges two atoms. Its path was found by leading the etchant in along one line, and a free one may react elsewhere first. Its molecule's second half binds only later, and may well land elsewhere.", "r²SCAN+rVV10": -0.12, "HSE06-D3(BJ)": 0.14, "rev-vdW-DF2": -0.11, "RPBE": 0.18, "ωB97M-V on a cluster": 0.12}, {"member": "HCl", "note": "Earlier steps pressed their atoms into a tight place, and the value includes the relief of any strain there.", "r²SCAN+rVV10": 1.36, "HSE06-D3(BJ)": 1.53, "rev-vdW-DF2": 1.33, "RPBE": 1.85, "ωB97M-V on a cluster": 1.68}, {"member": "HF", "note": "Earlier steps pressed their atoms into a tight place, and the value includes the relief of any strain there.", "r²SCAN+rVV10": 1.19, "CCSD(T) on a cluster": 1.64, "HSE06-D3(BJ)": 1.46, "rev-vdW-DF2": 1.23, "RPBE": 1.67, "ωB97M-V on a cluster": 1.47}, {"member": "H₂O", "note": "Earlier steps pressed their atoms into a tight place, and the value includes the relief of any strain there.", "r²SCAN+rVV10": 1.04, "CCSD(T) on a cluster": 1.43, "HSE06-D3(BJ)": 1.25, "rev-vdW-DF2": 1.08, "RPBE": 1.83, "ωB97M-V on a cluster": 1.3}], "agreement": {"margin": 0.03, "all methods but RPBE and ωB97M-V on a cluster and CCSD(T) on a cluster": {"on_each_member's_sign": {"agree": 3, "disagree": 1}, "on_each_pair's_order": {"agree": 6, "disagree": 0}}, "all methods": {"on_each_member's_sign": {"agree": 3, "disagree": 1}, "on_each_pair's_order": {"agree": 4, "disagree": 1, "too_close_to_tell": 1}}, "HSE06-D3(BJ) against r²SCAN+rVV10": {"on_each_member's_sign": {"agree": 3, "disagree": 1}, "on_each_pair's_order": {"agree": 6, "disagree": 0}, "mean_difference": 0.227, "mean_absolute_difference_as_percent_of_the_mean_size": 24.5, "mean_absolute_difference_in_changes_between_members_as_percent_of_their_mean_size": 7.6}, "rev-vdW-DF2 against r²SCAN+rVV10": {"on_each_member's_sign": {"agree": 4, "disagree": 0}, "on_each_pair's_order": {"agree": 6, "disagree": 0}, "mean_difference": 0.015, "mean_absolute_difference_as_percent_of_the_mean_size": 3.2, "mean_absolute_difference_in_changes_between_members_as_percent_of_their_mean_size": 5.2}, "RPBE against r²SCAN+rVV10": {"on_each_member's_sign": {"agree": 3, "disagree": 1}, "on_each_pair's_order": {"agree": 4, "disagree": 1, "too_close_to_tell": 1}, "mean_difference": 0.515, "mean_absolute_difference_as_percent_of_the_mean_size": 55.5, "mean_absolute_difference_in_changes_between_members_as_percent_of_their_mean_size": 32.2}, "ωB97M-V on a cluster against r²SCAN+rVV10": {"on_each_member's_sign": {"agree": 3, "disagree": 1}, "on_each_pair's_order": {"agree": 6, "disagree": 0}, "mean_difference": 0.275, "mean_absolute_difference_as_percent_of_the_mean_size": 29.6, "mean_absolute_difference_in_changes_between_members_as_percent_of_their_mean_size": 5.7}, "CCSD(T) on a cluster against r²SCAN+rVV10": {"on_each_member's_sign": {"agree": 2, "disagree": 0}, "on_each_pair's_order": {"agree": 1, "disagree": 0}, "mean_difference": 0.42, "mean_absolute_difference_as_percent_of_the_mean_size": 37.7, "mean_absolute_difference_in_changes_between_members_as_percent_of_their_mean_size": 40.0}}}, {"quantity": "the adsorption energy, in eV", "methods_and_checks": ["Plane-wave PAW DFT on slabs in VASP 6.6.1, with no zero-point terms. A learned potential proposed the structures, r²SCAN+rVV10 converged them, and any other method is a single point on those. Where 17 saddles from the same search were set against experiments, mostly for small molecules on silicon and metals, r²SCAN+rVV10's energy from the gas was off by 0.38 eV on average (70% of their mean size), and too low in 16. Against seven measured activation energies of eliminations from silanes, halodisilanes and germanes in the gas, r²SCAN+rVV10 with zero-point terms was off by 0.18 eV on average (8%), and missed our mark on the changes between like reactions (0.28 eV off, or about 100% of their mean size). On those molecules ωB97M-V (7%) and CCSD(T) (5%) met our marks. The highest step of one atom's removal didn't predict the measured activation energies of eight whole etches of Si and SiO₂, and missed our mark. Three of those, all by halogens or their atoms, had a stage for which no path to a stable product was found, and the other five were off by 0.8 eV on average (about 80%). These checks, and any counts of repeated searches, are from calculations in our DFT code, another code. The quickest 26 of 28 steps that were searched afresh in both codes had the same sort of outcome, though in one a search found only a part of the path. Their r²SCAN+rVV10 barriers and other energies differed by a mean 0.018 eV (under 2%), and by at most 0.05 eV but for two reaction energies (0.13 and 0.28 eV), whose searches probably found different products. The other 2 weren't compared. RPBE has no dispersion term, so can put a state that dispersion binds, as it does a large adsorbed molecule, far too high. The methods' agreement is therefore also counted without it. A value “on a cluster” is a hybrid's on the slab, corrected to the named method on a cluster that is cut from it, and so isn't independent of that hybrid's."], "members": [{"member": "F₂", "note": "Its own record lists a doubt. A search for the etchant's first reaction there has a record of its own. Earlier steps pressed their atoms into a tight place, and the value includes the relief of any strain there. In its product one of the etchant's halogens bridges two atoms.", "r²SCAN+rVV10": -0.17, "HSE06-D3(BJ)": -0.06, "rev-vdW-DF2": -0.12, "RPBE": 0.09, "ωB97M-V on a cluster": -0.11}, {"member": "HCl", "note": "Earlier steps pressed their atoms into a tight place, and the value includes the relief of any strain there.", "r²SCAN+rVV10": -0.27, "HSE06-D3(BJ)": -0.22, "rev-vdW-DF2": -0.23, "RPBE": 0.09, "ωB97M-V on a cluster": -0.25}, {"member": "HF", "note": "Earlier steps pressed their atoms into a tight place, and the value includes the relief of any strain there.", "r²SCAN+rVV10": -0.32, "CCSD(T) on a cluster": -0.23, "HSE06-D3(BJ)": -0.21, "rev-vdW-DF2": -0.24, "RPBE": 0.03, "ωB97M-V on a cluster": -0.27}, {"member": "H₂O", "note": "Earlier steps pressed their atoms into a tight place, and the value includes the relief of any strain there.", "r²SCAN+rVV10": -0.53, "CCSD(T) on a cluster": -0.39, "HSE06-D3(BJ)": -0.42, "rev-vdW-DF2": -0.46, "RPBE": -0.04, "ωB97M-V on a cluster": -0.47}], "agreement": {"margin": 0.03, "all methods but RPBE and ωB97M-V on a cluster and CCSD(T) on a cluster": {"on_each_member's_sign": {"agree": 4, "disagree": 0}, "on_each_pair's_order": {"agree": 5, "disagree": 0, "too_close_to_tell": 1}}, "all methods": {"on_each_member's_sign": {"agree": 1, "disagree": 2, "too_close_to_tell": 1}, "on_each_pair's_order": {"agree": 4, "disagree": 0, "too_close_to_tell": 2}}, "HSE06-D3(BJ) against r²SCAN+rVV10": {"on_each_member's_sign": {"agree": 4, "disagree": 0}, "on_each_pair's_order": {"agree": 5, "disagree": 0, "too_close_to_tell": 1}, "mean_difference": 0.095, "mean_absolute_difference_as_percent_of_the_mean_size": 29.5, "mean_absolute_difference_in_changes_between_members_as_percent_of_their_mean_size": 15.9}, "rev-vdW-DF2 against r²SCAN+rVV10": {"on_each_member's_sign": {"agree": 4, "disagree": 0}, "on_each_pair's_order": {"agree": 5, "disagree": 0, "too_close_to_tell": 1}, "mean_difference": 0.06, "mean_absolute_difference_as_percent_of_the_mean_size": 18.6, "mean_absolute_difference_in_changes_between_members_as_percent_of_their_mean_size": 12.4}, "RPBE against r²SCAN+rVV10": {"on_each_member's_sign": {"agree": 1, "disagree": 2, "too_close_to_tell": 1}, "on_each_pair's_order": {"agree": 5, "disagree": 0, "too_close_to_tell": 1}, "mean_difference": 0.365, "mean_absolute_difference_as_percent_of_the_mean_size": 113.2, "mean_absolute_difference_in_changes_between_members_as_percent_of_their_mean_size": 61.9}, "ωB97M-V on a cluster against r²SCAN+rVV10": {"on_each_member's_sign": {"agree": 4, "disagree": 0}, "on_each_pair's_order": {"agree": 5, "disagree": 0, "too_close_to_tell": 1}, "mean_difference": 0.0475, "mean_absolute_difference_as_percent_of_the_mean_size": 14.7, "mean_absolute_difference_in_changes_between_members_as_percent_of_their_mean_size": 11.5}, "CCSD(T) on a cluster against r²SCAN+rVV10": {"on_each_member's_sign": {"agree": 2, "disagree": 0}, "on_each_pair's_order": {"agree": 1, "disagree": 0}, "mean_difference": 0.115, "mean_absolute_difference_as_percent_of_the_mean_size": 27.1, "mean_absolute_difference_in_changes_between_members_as_percent_of_their_mean_size": 23.8}}}, {"quantity": "the reaction energy, in eV", "methods_and_checks": ["Plane-wave PAW DFT on slabs in VASP 6.6.1, with no zero-point terms. A learned potential proposed the structures, r²SCAN+rVV10 converged them, and any other method is a single point on those. Where 17 saddles from the same search were set against experiments, mostly for small molecules on silicon and metals, r²SCAN+rVV10's energy from the gas was off by 0.38 eV on average (70% of their mean size), and too low in 16. Against seven measured activation energies of eliminations from silanes, halodisilanes and germanes in the gas, r²SCAN+rVV10 with zero-point terms was off by 0.18 eV on average (8%), and missed our mark on the changes between like reactions (0.28 eV off, or about 100% of their mean size). On those molecules ωB97M-V (7%) and CCSD(T) (5%) met our marks. The highest step of one atom's removal didn't predict the measured activation energies of eight whole etches of Si and SiO₂, and missed our mark. Three of those, all by halogens or their atoms, had a stage for which no path to a stable product was found, and the other five were off by 0.8 eV on average (about 80%). These checks, and any counts of repeated searches, are from calculations in our DFT code, another code. The quickest 26 of 28 steps that were searched afresh in both codes had the same sort of outcome, though in one a search found only a part of the path. Their r²SCAN+rVV10 barriers and other energies differed by a mean 0.018 eV (under 2%), and by at most 0.05 eV but for two reaction energies (0.13 and 0.28 eV), whose searches probably found different products. The other 2 weren't compared. RPBE has no dispersion term, so can put a state that dispersion binds, as it does a large adsorbed molecule, far too high. The methods' agreement is therefore also counted without it. A value “on a cluster” is a hybrid's on the slab, corrected to the named method on a cluster that is cut from it, and so isn't independent of that hybrid's."], "members": [{"member": "F₂", "note": "Its own record lists a doubt. A search for the etchant's first reaction there has a record of its own. Earlier steps pressed their atoms into a tight place, and the value includes the relief of any strain there. It's to the lowest product found. The path's own is -7.20 eV in r²SCAN+rVV10.", "r²SCAN+rVV10": -7.94, "HSE06-D3(BJ)": -7.61, "rev-vdW-DF2": -7.35, "RPBE": -6.42}, {"member": "HCl", "note": "Earlier steps pressed their atoms into a tight place, and the value includes the relief of any strain there.", "r²SCAN+rVV10": -0.44, "HSE06-D3(BJ)": -0.34, "rev-vdW-DF2": -0.27, "RPBE": 0.53, "ωB97M-V on a cluster": -0.48}, {"member": "HF", "note": "Earlier steps pressed their atoms into a tight place, and the value includes the relief of any strain there.", "r²SCAN+rVV10": -1.14, "CCSD(T) on a cluster": -1.13, "HSE06-D3(BJ)": -0.91, "rev-vdW-DF2": -0.87, "RPBE": -0.26, "ωB97M-V on a cluster": -1.16}, {"member": "H₂O", "note": "Earlier steps pressed their atoms into a tight place, and the value includes the relief of any strain there. It's to the lowest product found. The path's own is -0.91 eV in r²SCAN+rVV10.", "r²SCAN+rVV10": -0.99, "HSE06-D3(BJ)": -0.79, "rev-vdW-DF2": -0.74, "RPBE": 0.03}], "agreement": {"margin": 0.03, "all methods but RPBE and ωB97M-V on a cluster and CCSD(T) on a cluster": {"on_each_member's_sign": {"agree": 4, "disagree": 0}, "on_each_pair's_order": {"agree": 6, "disagree": 0}}, "all methods": {"on_each_member's_sign": {"agree": 2, "disagree": 1, "too_close_to_tell": 1}, "on_each_pair's_order": {"agree": 6, "disagree": 0}}, "HSE06-D3(BJ) against r²SCAN+rVV10": {"on_each_member's_sign": {"agree": 4, "disagree": 0}, "on_each_pair's_order": {"agree": 6, "disagree": 0}, "mean_difference": 0.215, "mean_absolute_difference_as_percent_of_the_mean_size": 8.2, "mean_absolute_difference_in_changes_between_members_as_percent_of_their_mean_size": 3.2}, "rev-vdW-DF2 against r²SCAN+rVV10": {"on_each_member's_sign": {"agree": 4, "disagree": 0}, "on_each_pair's_order": {"agree": 6, "disagree": 0}, "mean_difference": 0.32, "mean_absolute_difference_as_percent_of_the_mean_size": 12.2, "mean_absolute_difference_in_changes_between_members_as_percent_of_their_mean_size": 5.7}, "RPBE against r²SCAN+rVV10": {"on_each_member's_sign": {"agree": 2, "disagree": 1, "too_close_to_tell": 1}, "on_each_pair's_order": {"agree": 6, "disagree": 0}, "mean_difference": 1.1, "mean_absolute_difference_as_percent_of_the_mean_size": 41.8, "mean_absolute_difference_in_changes_between_members_as_percent_of_their_mean_size": 8.7}, "ωB97M-V on a cluster against r²SCAN+rVV10": {"on_each_member's_sign": {"agree": 2, "disagree": 0}, "on_each_pair's_order": {"agree": 1, "disagree": 0}, "mean_difference": -0.03, "mean_absolute_difference_as_percent_of_the_mean_size": 3.8, "mean_absolute_difference_in_changes_between_members_as_percent_of_their_mean_size": 2.9}}}]}